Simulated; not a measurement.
{"material": "amorphous Ti₀.₇Mg₀.₃O₁.₇ on In₂AsP", "family": "amorphous insulators on silicon, germanium and other cubic channels", "design": {"channel": "In2AsP", "host": "Ti", "guest": "Mg", "share": 0.3, "nitrogen": 0}, "what": "one periodic stack of amorphous Ti₀.₇Mg₀.₃O₁.₇ and In₂AsP(001), with two interfaces", "formula": "In48Mg17Ti40As20O109P20", "method": "A stack is periodic, with two abrupt interfaces on In₂AsP(001), and has no native oxide, interlayer, hydrogen or fixed charge. Both of the channel's faces end in In. The insulator has just enough extra anions to take the electrons of the faces' cut bonds. The channel is an unstrained, ordered cell of eight atoms, and not a random alloy. The insulator was melted and quenched between the faces by the learned potential PET-MAD, with every mass set to 25 u, under restraints that keep the channel whole, its back bonds free of anions, the anions apart and the film unpolarised. Then r²SCAN relaxed it for up to about eight steps at one k-point, with the channel's inner planes held, and lined up the two sides by the potentials at their atoms. The insulator's edges are medians over 6 cells of the glass alone, which PET-MAD quenched and r²SCAN relaxed. They are from PBE0 with 1/ε∞ of exact exchange, in one snapshot of PET-MAD's zero-point and 300 K vibrations. The channel's edges are HSE06's at r²SCAN's lattice, with the valence edge raised as spin–orbit coupling raises r²SCAN's. The code is our DFT code, but for the channel's lattice and spin–orbit shift and the glass's ε∞, which are VASP's.", "check_against_measurements": {"summary": "This method failed its check, against internal photoemission from one group on 12 channels and photoemission from seven groups on silicon. Between channels, a change in the insulator's conduction edge over the channel's valence edge was 0.68 eV off (root mean square), where 0.5 was allowed and predicting no change gives 0.70. A change of insulator was 0.69 eV off for electrons, against 0.64, and 0.87 for holes, against 0.92. Without silica, both were about twice as far off as predicting no change. Against internal photoemission, the conduction edges of insulators other than silica lay 0.5 eV too low on silicon, on average, and 0.5 eV too high on germanium. Barriers for holes were 0.7 eV too high on average, and Al₂O₃'s and HfO₂'s on silicon 0.9 to 2.3 eV too high. Nine of the alloy channels weren't compared, SiGe among them. The channel's gap, which the barrier for electrons subtracts, is unchecked, as are the density, the permittivity and the bonds.", "properties": {}}, "caveats": ["The potential feels no long-range field, and it sets where the ions near the interface end up, and so the interface's dipole. Melting eight pairs again in r²SCAN moved their mean barriers by up to 0.7 eV, and the standard errors leave that out.", "A stack has a gap if r²SCAN gives it over 0.3 eV at its one k-point. The others are averaged in, and the mean is unsound if they are the majority.", "By our own rule, a cell is partly crystallised if its cations' strongest Bragg peak is over half a perfect crystal's. Glassy ones have 0.15 to 0.4 of it, and some lie between.", "The hybrid's gaps of these glasses can miss those of real films by about 2 eV either way. Silica's is 9.9 eV against a measured 8.9 (Afanas'ev and Stesmans, 2000)."], "this_stack": {"electron_barrier_ev": 2.344, "hole_barrier_ev": 1.883, "r2scan_gap_at_one_k_point_ev": 1.331}, "mean_of_all_stacks": {"electron_barrier_ev": 2.041, "hole_barrier_ev": 2.195, "percent_with_a_gap": 100.0}, "partly_crystallised": false, "strongest_bragg_peak_of_the_cations": 0.202, "mean_atom_of_the_channel_faces": {"bonds_to_insulator_anions": 2.375, "bonds_to_insulator_cations": 0.312, "bonds_along_the_face": 0.0, "share_with_under_four_bonds": 0.0}, "largest_force_left_ev_angstrom": 0.115, "quench_ps": 14.4, "structure_from_learned_potential": {"lattice_angstrom": [[12.012, 0.0, 0.0], [0.0, 12.012, 0.0], [0.0, 0.0, 32.898]], "sites_fractional": [["In", 0.9665, 0.9701, 0.4547], ["In", 0.2318, 0.2807, 0.4575], ["In", 0.9933, 0.4774, 0.4652], ["In", 0.2693, 0.7704, 0.4563], ["In", 0.5239, 0.0301, 0.4551], ["In", 0.7655, 0.2571, 0.4546], ["In", 0.4701, 0.4869, 0.4552], ["In", 0.7566, 0.7545, 0.4632], ["P", 0.1175, 0.3872, 0.4069], ["As", 0.3654, 0.136, 0.4164], ["P", 0.1234, 0.8763, 0.4143], ["As", 0.3797, 0.6353, 0.4073], ["P", 0.625, 0.3817, 0.4154], ["As", 0.8748, 0.1204, 0.4071], ["P", 0.6267, 0.875, 0.415], ["As", 0.8766, 0.6198, 0.4164], ["In", 0.006, 0.2502, 0.3644], ["In", 0.2451, 0.0037, 0.3673], ["In", 0.004, 0.7455, 0.3674], ["In", 0.2476, 0.5051, 0.3643], ["In", 0.5041, 0.2514, 0.3676], ["In", 0.7424, 0.9963, 0.3646], ["In", 0.5124, 0.7565, 0.3645], ["In", 0.7463, 0.5042, 0.3669], ["P", 0.125, 0.125, 0.3195], ["As", 0.375, 0.375, 0.3195], ["P", 0.125, 0.625, 0.3195], ["As", 0.375, 0.875, 0.3195], ["P", 0.625, 0.125, 0.3195], ["As", 0.875, 0.375, 0.3195], ["P", 0.625, 0.625, 0.3195], ["As", 0.875, 0.875, 0.3195], ["In", 0.004, 0.0, 0.2738], ["In", 0.246, 0.25, 0.2738], ["In", 0.004, 0.5, 0.2738], ["In", 0.246, 0.75, 0.2738], ["In", 0.504, 0.0, 0.2738], ["In", 0.746, 0.25, 0.2738], ["In", 0.504, 0.5, 0.2738], ["In", 0.746, 0.75, 0.2738], ["P", 0.125, 0.375, 0.2282], ["As", 0.375, 0.125, 0.2282], ["P", 0.125, 0.875, 0.2282], ["As", 0.375, 0.625, 0.2282], ["P", 0.625, 0.375, 0.2282], ["As", 0.875, 0.125, 0.2282], ["P", 0.625, 0.875, 0.2282], ["As", 0.875, 0.625, 0.2282], ["In", 0.004, 0.25, 0.1826], ["In", 0.246, 0.0, 0.1826], ["In", 0.004, 0.75, 0.1826], ["In", 0.246, 0.5, 0.1826], ["In", 0.504, 0.25, 0.1826], ["In", 0.746, 0.0, 0.1826], ["In", 0.504, 0.75, 0.1826], ["In", 0.746, 0.5, 0.1826], ["P", 0.125, 0.125, 0.1369], ["As", 0.375, 0.375, 0.1369], ["P", 0.125, 0.625, 0.1369], ["As", 0.375, 0.875, 0.1369], ["P", 0.625, 0.125, 0.1369], ["As", 0.875, 0.375, 0.1369], ["P", 0.625, 0.625, 0.1369], ["As", 0.875, 0.875, 0.1369], ["In", 0.013, 0.9979, 0.089], ["In", 0.2425, 0.2479, 0.0886], ["In", 0.0081, 0.4999, 0.0907], ["In", 0.2418, 0.7542, 0.0913], ["In", 0.5016, 0.0084, 0.0907], ["In", 0.7423, 0.2496, 0.0898], ["In", 0.5049, 0.499, 0.0921], ["In", 0.7623, 0.7351, 0.0941], ["P", 0.1225, 0.3778, 0.0425], ["As", 0.376, 0.1296, 0.0384], ["P", 0.1433, 0.8833, 0.0415], ["As", 0.3735, 0.6246, 0.0481], ["P", 0.6197, 0.38, 0.0428], ["As", 0.8786, 0.1282, 0.0446], ["P", 0.6473, 0.8778, 0.0577], ["As", 0.8871, 0.625, 0.0414], ["In", 0.9673, 0.2813, 0.998], ["In", 0.3204, 0.9549, 0.9891], ["In", 0.0196, 0.7573, 0.9969], ["In", 0.2428, 0.5097, 0.9986], ["In", 0.4711, 0.2962, 0.9944], ["In", 0.7804, 0.9632, 0.0071], ["In", 0.53, 0.7449, 0.0184], ["In", 0.7553, 0.4942, 0.9988], ["O", 0.5065, 0.2629, 0.7158], ["O", 0.5904, 0.4499, 0.7286], ["O", 0.925, 0.3196, 0.4753], ["Ti", 0.9142, 0.8187, 0.7503], ["O", 0.436, 0.7558, 0.6504], ["Ti", 0.9753, 0.2032, 0.5142], ["O", 0.2884, 0.5959, 0.9129], ["O", 0.0303, 0.435, 0.6219], ["O", 0.5903, 0.2208, 0.8055], ["Mg", 0.0874, 0.6695, 0.6761], ["Ti", 0.1617, 0.5119, 0.6052], ["O", 0.2338, 0.3894, 0.5893], ["O", 0.1961, 0.3271, 0.6959], ["Mg", 0.2825, 0.9846, 0.762], ["O", 0.3323, 0.4085, 0.4841], ["Mg", 0.3772, 0.7864, 0.7063], ["O", 0.6794, 0.0001, 0.956], ["O", 0.424, 0.1903, 0.8593], ["O", 0.0198, 0.2002, 0.657], ["O", 0.8152, 0.4078, 0.6235], ["O", 0.347, 0.1455, 0.7508], ["O", 0.2458, 0.8389, 0.7943], ["O", 0.4244, 0.6258, 0.8348], ["O", 0.6351, 0.7536, 0.8236], ["Ti", 0.5243, 0.3176, 0.8466], ["O", 0.8229, 0.5092, 0.7588], ["O", 0.0411, 0.6415, 0.6187], ["O", 0.8566, 0.62, 0.587], ["O", 0.9311, 0.5868, 0.5163], ["Ti", 0.8634, 0.4578, 0.81], ["Ti", 0.9821, 0.9262, 0.9223], ["O", 0.6258, 0.1594, 0.4758], ["O", 0.9852, 0.0503, 0.5107], ["O", 0.6161, 0.3177, 0.6465], ["O", 0.3596, 0.1393, 0.6604], ["Ti", 0.7352, 0.0675, 0.9086], ["Mg", 0.3476, 0.4742, 0.8095], ["O", 0.51, 0.4064, 0.8008], ["O", 0.1409, 0.631, 0.9735], ["O", 0.1453, 0.014, 0.7278], ["Ti", 0.1997, 0.7231, 0.9285], ["O", 0.9947, 0.2346, 0.5675], ["O", 0.9022, 0.8857, 0.9733], ["Ti", 0.4091, 0.1516, 0.9131], ["O", 0.2762, 0.3109, 0.8068], ["O", 0.2366, 0.6104, 0.8018], ["Ti", 0.234, 0.5189, 0.5118], ["O", 0.5668, 0.7957, 0.9126], ["O", 0.4034, 0.4113, 0.8713], ["Ti", 0.6666, 0.1942, 0.6816], ["O", 0.1984, 0.7788, 0.705], ["O", 0.7877, 0.4101, 0.5429], ["O", 0.9905, 0.6871, 0.7563], ["O", 0.4192, 0.831, 0.8492], ["O", 0.2102, 0.7807, 0.8719], ["Ti", 0.5133, 0.7275, 0.8599], ["O", 0.0547, 0.7902, 0.9323], ["O", 0.9676, 0.3844, 0.7116], ["Ti", 0.9618, 0.5245, 0.7388], ["Mg", 0.2727, 0.275, 0.6404], ["O", 0.3695, 0.6068, 0.7064], ["Ti", 0.1202, 0.9078, 0.6905], ["Mg", 0.0605, 0.0809, 0.616], ["O", 0.118, 0.4325, 0.5085], ["O", 0.4893, 0.8857, 0.9849], ["O", 0.7224, 0.5059, 0.9338], ["Ti", 0.915, 0.536, 0.6327], ["O", 0.2053, 0.1592, 0.6004], ["O", 0.9813, 0.846, 0.6984], ["O", 0.0002, 0.8033, 0.5516], ["O", 0.5358, 0.7799, 0.5606], ["Mg", 0.1584, 0.6903, 0.7585], ["O", 0.6071, 0.0316, 0.8826], ["Ti", 0.8261, 0.1741, 0.7766], ["Mg", 0.9014, 0.9379, 0.5439], ["O", 0.4586, 0.5829, 0.5081], ["Ti", 0.0084, 0.6673, 0.5613], ["Ti", 0.0436, 0.2607, 0.7064], ["O", 0.1851, 0.0501, 0.8063], ["O", 0.641, 0.249, 0.5658], ["O", 0.5447, 0.5505, 0.6625], ["Ti", 0.6737, 0.1321, 0.5309], ["Ti", 0.7777, 0.3634, 0.909], ["O", 0.1157, 0.2238, 0.8707], ["Ti", 0.2665, 0.2777, 0.7546], ["O", 0.7664, 0.0619, 0.8054], ["O", 0.6848, 0.9058, 0.6309], ["O", 0.6502, 0.6628, 0.9841], ["Mg", 0.6057, 0.0637, 0.8213], ["O", 0.9637, 0.1288, 0.8146], ["Ti", 0.4494, 0.8985, 0.5404], ["Ti", 0.7802, 0.7181, 0.8457], ["O", 0.413, 0.0058, 0.9317], ["O", 0.8516, 0.8777, 0.4879], ["O", 0.4251, 0.5926, 0.5892], ["Ti", 0.141, 0.1664, 0.9202], ["Ti", 0.4043, 0.5047, 0.9131], ["O", 0.1208, 0.2246, 0.7575], ["Mg", 0.2946, 0.0347, 0.6192], ["Mg", 0.9373, 0.2947, 0.6193], ["Mg", 0.5334, 0.6006, 0.7224], ["O", 0.8369, 0.3035, 0.805], ["O", 0.8863, 0.3893, 0.8741], ["O", 0.5213, 0.7513, 0.7404], ["O", 0.7684, 0.722, 0.9014], ["Mg", 0.535, 0.8552, 0.6191], ["O", 0.7713, 0.1457, 0.6467], ["O", 0.6933, 0.6486, 0.5109], ["O", 0.2441, 0.0401, 0.8814], ["O", 0.5795, 0.0764, 0.6868], ["O", 0.7388, 0.0181, 0.5603], ["O", 0.8001, 0.5744, 0.8373], ["O", 0.5161, 0.2218, 0.9409], ["Mg", 0.1628, 0.2642, 0.5593], ["O", 0.5375, 0.0078, 0.519], ["O", 0.938, 0.1502, 0.7368], ["O", 0.2811, 0.8144, 0.956], ["O", 0.6432, 0.3535, 0.8774], ["O", 0.4095, 0.947, 0.5905], ["O", 0.9794, 0.9406, 0.7749], ["O", 0.7165, 0.2337, 0.7355], ["O", 0.9223, 0.9907, 0.6036], ["O", 0.0422, 0.9342, 0.8655], ["Ti", 0.1839, 0.938, 0.8496], ["O", 0.3797, 0.9513, 0.7135], ["Mg", 0.9005, 0.9716, 0.8309], ["O", 0.134, 0.5556, 0.7194], ["Ti", 0.408, 0.6102, 0.644], ["O", 0.8504, 0.9807, 0.893], ["Ti", 0.5331, 0.6246, 0.5515], ["O", 0.0024, 0.473, 0.7926], ["O", 0.5294, 0.5964, 0.9045], ["Ti", 0.6614, 0.6459, 0.9294], ["O", 0.2853, 0.2029, 0.9375], ["O", 0.8681, 0.8096, 0.8202], ["Ti", 0.5463, 0.9301, 0.9347], ["O", 0.3845, 0.4364, 0.9659], ["O", 0.1337, 0.2143, 0.5029], ["O", 0.0673, 0.0342, 0.9402], ["O", 0.9263, 0.5894, 0.6828], ["O", 0.8396, 0.364, 0.9686], ["O", 0.7623, 0.821, 0.7463], ["O", 0.2413, 0.5743, 0.6468], ["Ti", 0.4293, 0.0923, 0.7041], ["Ti", 0.2955, 0.7269, 0.8287], ["O", 0.5614, 0.9563, 0.7811], ["O", 0.1973, 0.6243, 0.4779], ["O", 0.6374, 0.5206, 0.575], ["O", 0.7874, 0.2065, 0.9117], ["Mg", 0.253, 0.1783, 0.8402], ["Ti", 0.584, 0.3166, 0.7592], ["Ti", 0.5227, 0.4008, 0.6779], ["Ti", 0.791, 0.5613, 0.54], ["Ti", 0.2649, 0.486, 0.7032], ["Mg", 0.971, 0.2624, 0.8489], ["O", 0.3777, 0.4069, 0.6623], ["O", 0.157, 0.9609, 0.6415], ["O", 0.0653, 0.2607, 0.9497], ["O", 0.3277, 0.4269, 0.7479], ["Ti", 0.776, 0.0112, 0.6153], ["O", 0.8078, 0.1824, 0.5138], ["Ti", 0.6211, 0.8295, 0.7698], ["O", 0.1626, 0.5996, 0.5584], ["Ti", 0.6955, 0.3807, 0.5868], ["Ti", 0.0528, 0.0796, 0.7717], ["O", 0.3528, 0.8562, 0.5014]]}, "structure_after_r2scan": {"lattice_angstrom": [[12.012, 0.0, 0.0], [0.0, 12.012, 0.0], [0.0, 0.0, 32.898]], "sites_fractional": [["In", 0.9639, 0.9675, 0.4546], ["In", 0.2193, 0.2865, 0.461], ["In", 0.9896, 0.4688, 0.4644], ["In", 0.269, 0.7701, 0.4567], ["In", 0.5169, 0.0248, 0.4552], ["In", 0.761, 0.2566, 0.4579], ["In", 0.4681, 0.4847, 0.4568], ["In", 0.7546, 0.7537, 0.4591], ["P", 0.1137, 0.3839, 0.4055], ["As", 0.3597, 0.1369, 0.4182], ["P", 0.1231, 0.8752, 0.4142], ["As", 0.3787, 0.6333, 0.4083], ["P", 0.6232, 0.3804, 0.4164], ["As", 0.871, 0.1204, 0.4085], ["P", 0.6221, 0.8744, 0.4138], ["As", 0.8782, 0.6165, 0.4157], ["In", 0.0022, 0.2456, 0.3645], ["In", 0.2457, 0.004, 0.3678], ["In", 0.0036, 0.7444, 0.3675], ["In", 0.2466, 0.504, 0.3649], ["In", 0.5012, 0.2483, 0.3688], ["In", 0.7419, 0.9964, 0.3651], ["In", 0.5094, 0.7536, 0.3643], ["In", 0.745, 0.5023, 0.3673], ["P", 0.125, 0.125, 0.3195], ["As", 0.375, 0.375, 0.3195], ["P", 0.125, 0.625, 0.3195], ["As", 0.375, 0.875, 0.3195], ["P", 0.625, 0.125, 0.3195], ["As", 0.875, 0.375, 0.3195], ["P", 0.625, 0.625, 0.3195], ["As", 0.875, 0.875, 0.3195], ["In", 0.004, 0.0, 0.2738], ["In", 0.246, 0.25, 0.2738], ["In", 0.004, 0.5, 0.2738], ["In", 0.246, 0.75, 0.2738], ["In", 0.504, 0.0, 0.2738], ["In", 0.746, 0.25, 0.2738], ["In", 0.504, 0.5, 0.2738], ["In", 0.746, 0.75, 0.2738], ["P", 0.125, 0.375, 0.2282], ["As", 0.375, 0.125, 0.2282], ["P", 0.125, 0.875, 0.2282], ["As", 0.375, 0.625, 0.2282], ["P", 0.625, 0.375, 0.2282], ["As", 0.875, 0.125, 0.2282], ["P", 0.625, 0.875, 0.2282], ["As", 0.875, 0.625, 0.2282], ["In", 0.004, 0.25, 0.1826], ["In", 0.246, 0.0, 0.1826], ["In", 0.004, 0.75, 0.1826], ["In", 0.246, 0.5, 0.1826], ["In", 0.504, 0.25, 0.1826], ["In", 0.746, 0.0, 0.1826], ["In", 0.504, 0.75, 0.1826], ["In", 0.746, 0.5, 0.1826], ["P", 0.125, 0.125, 0.1369], ["As", 0.375, 0.375, 0.1369], ["P", 0.125, 0.625, 0.1369], ["As", 0.375, 0.875, 0.1369], ["P", 0.625, 0.125, 0.1369], ["As", 0.875, 0.375, 0.1369], ["P", 0.625, 0.625, 0.1369], ["As", 0.875, 0.875, 0.1369], ["In", 0.0121, 0.9984, 0.0887], ["In", 0.2427, 0.2461, 0.088], ["In", 0.0069, 0.4999, 0.0902], ["In", 0.2417, 0.7538, 0.0911], ["In", 0.4984, 0.0106, 0.0905], ["In", 0.7414, 0.249, 0.0898], ["In", 0.5032, 0.4997, 0.0922], ["In", 0.7621, 0.7345, 0.0935], ["P", 0.1169, 0.3735, 0.0415], ["As", 0.3704, 0.1238, 0.037], ["P", 0.1393, 0.8792, 0.0401], ["As", 0.3689, 0.6209, 0.0473], ["P", 0.6135, 0.3763, 0.0429], ["As", 0.873, 0.1239, 0.0438], ["P", 0.6412, 0.8753, 0.0577], ["As", 0.8807, 0.6183, 0.0398], ["In", 0.9553, 0.2804, 0.9978], ["In", 0.3107, 0.9446, 0.9883], ["In", 0.0151, 0.7494, 0.9964], ["In", 0.2362, 0.5066, 0.9981], ["In", 0.462, 0.2949, 0.9947], ["In", 0.7709, 0.96, 0.0067], ["In", 0.5273, 0.7395, 0.0184], ["In", 0.7432, 0.489, 0.997], ["O", 0.4898, 0.2414, 0.721], ["O", 0.5748, 0.4287, 0.7309], ["O", 0.9248, 0.3101, 0.4768], ["Ti", 0.8982, 0.7965, 0.7508], ["O", 0.4225, 0.7388, 0.6546], ["Ti", 0.9695, 0.1905, 0.5154], ["O", 0.2777, 0.5908, 0.9093], ["O", 0.0098, 0.4128, 0.6237], ["O", 0.5763, 0.2026, 0.8092], ["Mg", 0.0328, 0.662, 0.6827], ["Ti", 0.1443, 0.4884, 0.6081], ["O", 0.2154, 0.3643, 0.5933], ["O", 0.1801, 0.3032, 0.6963], ["Mg", 0.2744, 0.9576, 0.7625], ["O", 0.3332, 0.404, 0.4843], ["Mg", 0.3547, 0.7639, 0.7131], ["O", 0.6708, 0.0006, 0.955], ["O", 0.4009, 0.1819, 0.862], ["O", 0.0072, 0.1759, 0.6579], ["O", 0.7986, 0.3853, 0.6148], ["O", 0.3336, 0.1198, 0.7527], ["O", 0.2639, 0.7898, 0.7775], ["O", 0.4172, 0.6207, 0.8311], ["O", 0.6223, 0.7526, 0.8234], ["Ti", 0.5087, 0.3004, 0.8484], ["O", 0.8031, 0.4719, 0.7589], ["O", 0.0222, 0.6199, 0.6216], ["O", 0.8422, 0.6047, 0.5849], ["O", 0.9257, 0.571, 0.5161], ["Ti", 0.8492, 0.435, 0.8119], ["Ti", 0.9634, 0.9164, 0.9237], ["O", 0.6243, 0.149, 0.4755], ["O", 0.9827, 0.0378, 0.5121], ["O", 0.6021, 0.29, 0.6518], ["O", 0.3488, 0.12, 0.663], ["Ti", 0.727, 0.0583, 0.9058], ["Mg", 0.3294, 0.451, 0.8103], ["O", 0.4929, 0.3858, 0.8023], ["O", 0.1371, 0.6276, 0.9717], ["O", 0.1346, 0.9861, 0.7303], ["Ti", 0.1885, 0.7166, 0.925], ["O", 0.9858, 0.2176, 0.5691], ["O", 0.888, 0.874, 0.9735], ["Ti", 0.3866, 0.1497, 0.9161], ["O", 0.2619, 0.2884, 0.8075], ["O", 0.22, 0.5838, 0.804], ["Ti", 0.2374, 0.5193, 0.5131], ["O", 0.561, 0.7933, 0.9108], ["O", 0.3885, 0.4037, 0.8708], ["Ti", 0.6594, 0.1712, 0.6829], ["O", 0.1739, 0.7521, 0.7025], ["O", 0.7602, 0.403, 0.5303], ["O", 0.9751, 0.6619, 0.7504], ["O", 0.3993, 0.8258, 0.8489], ["O", 0.1949, 0.7713, 0.8663], ["Ti", 0.4976, 0.7265, 0.8591], ["O", 0.0442, 0.7839, 0.9315], ["O", 0.9514, 0.3555, 0.7124], ["Ti", 0.9389, 0.4951, 0.7385], ["Mg", 0.2603, 0.2514, 0.6421], ["O", 0.3514, 0.586, 0.7087], ["Ti", 0.1049, 0.8843, 0.6913], ["Mg", 0.0516, 0.0576, 0.6174], ["O", 0.127, 0.4278, 0.5017], ["O", 0.479, 0.875, 0.9836], ["O", 0.7061, 0.4965, 0.9322], ["Ti", 0.8964, 0.5162, 0.6308], ["O", 0.196, 0.1334, 0.6026], ["O", 0.9626, 0.8245, 0.6975], ["O", 0.9907, 0.7851, 0.5522], ["O", 0.5263, 0.7655, 0.5636], ["Mg", 0.1495, 0.6564, 0.756], ["O", 0.5995, 0.0222, 0.8808], ["Ti", 0.816, 0.1521, 0.7773], ["Mg", 0.8955, 0.9234, 0.5435], ["O", 0.4367, 0.5786, 0.5104], ["Ti", 0.9962, 0.6491, 0.5628], ["Ti", 0.0321, 0.2348, 0.7072], ["O", 0.1794, 0.0156, 0.8096], ["O", 0.625, 0.235, 0.5637], ["O", 0.5264, 0.5286, 0.6648], ["Ti", 0.6672, 0.117, 0.5305], ["Ti", 0.7639, 0.3536, 0.9083], ["O", 0.0922, 0.2064, 0.8711], ["Ti", 0.2566, 0.2543, 0.7556], ["O", 0.7547, 0.0376, 0.8046], ["O", 0.6759, 0.888, 0.6311], ["O", 0.6426, 0.6551, 0.9826], ["Mg", 0.595, 0.044, 0.8198], ["O", 0.9529, 0.1041, 0.8157], ["Ti", 0.4472, 0.8891, 0.5423], ["Ti", 0.7647, 0.6989, 0.8426], ["O", 0.4062, 0.0037, 0.9327], ["O", 0.8494, 0.8719, 0.4864], ["O", 0.4038, 0.5772, 0.5917], ["Ti", 0.1201, 0.1613, 0.9219], ["Ti", 0.3928, 0.4992, 0.9118], ["O", 0.1117, 0.1966, 0.758], ["Mg", 0.2859, 0.0113, 0.6229], ["Mg", 0.919, 0.269, 0.6205], ["Mg", 0.5163, 0.5786, 0.7246], ["O", 0.8254, 0.2789, 0.8078], ["O", 0.8704, 0.3865, 0.8733], ["O", 0.5095, 0.731, 0.7415], ["O", 0.7595, 0.7051, 0.8981], ["Mg", 0.5231, 0.8386, 0.623], ["O", 0.7651, 0.127, 0.6469], ["O", 0.6939, 0.6449, 0.505], ["O", 0.2263, 0.0368, 0.8882], ["O", 0.5685, 0.0566, 0.6871], ["O", 0.7327, 0.005, 0.5608], ["O", 0.7691, 0.5554, 0.832], ["O", 0.4991, 0.2225, 0.94], ["Mg", 0.1543, 0.2388, 0.5626], ["O", 0.5357, 0.9965, 0.519], ["O", 0.9277, 0.1239, 0.7378], ["O", 0.2696, 0.8142, 0.9493], ["O", 0.6304, 0.3396, 0.8784], ["O", 0.405, 0.9347, 0.5925], ["O", 0.9663, 0.9174, 0.7747], ["O", 0.7052, 0.2106, 0.7378], ["O", 0.9143, 0.9697, 0.6037], ["O", 0.0257, 0.9252, 0.8677], ["Ti", 0.1702, 0.9298, 0.8574], ["O", 0.3669, 0.9298, 0.712], ["Mg", 0.8879, 0.9466, 0.8305], ["O", 0.113, 0.5281, 0.7171], ["Ti", 0.393, 0.5946, 0.6484], ["O", 0.8317, 0.9588, 0.8918], ["Ti", 0.5091, 0.612, 0.5559], ["O", 0.985, 0.4595, 0.7925], ["O", 0.5156, 0.5939, 0.9026], ["Ti", 0.6494, 0.638, 0.9276], ["O", 0.263, 0.2001, 0.9412], ["O", 0.8627, 0.7819, 0.8175], ["Ti", 0.5377, 0.9256, 0.9348], ["O", 0.3763, 0.435, 0.9647], ["O", 0.1273, 0.2059, 0.505], ["O", 0.0394, 0.0323, 0.9414], ["O", 0.893, 0.5598, 0.6823], ["O", 0.8194, 0.3502, 0.967], ["O", 0.7479, 0.8051, 0.7454], ["O", 0.2333, 0.5439, 0.6475], ["Ti", 0.4191, 0.0701, 0.7061], ["Ti", 0.2859, 0.7074, 0.8234], ["O", 0.5426, 0.9444, 0.7778], ["O", 0.1993, 0.63, 0.4824], ["O", 0.6244, 0.5128, 0.5719], ["O", 0.7973, 0.1932, 0.901], ["Mg", 0.2326, 0.1608, 0.8418], ["Ti", 0.5723, 0.2971, 0.7618], ["Ti", 0.507, 0.3754, 0.6808], ["Ti", 0.7793, 0.5557, 0.5353], ["Ti", 0.2446, 0.4603, 0.7027], ["Mg", 0.9322, 0.2287, 0.8575], ["O", 0.3639, 0.3768, 0.665], ["O", 0.1459, 0.9388, 0.6431], ["O", 0.0417, 0.2635, 0.9467], ["O", 0.3088, 0.4058, 0.7486], ["Ti", 0.7686, 0.9922, 0.6158], ["O", 0.8027, 0.1709, 0.5145], ["Ti", 0.6056, 0.8169, 0.7684], ["O", 0.1472, 0.5749, 0.5607], ["Ti", 0.6853, 0.3695, 0.5772], ["Ti", 0.0411, 0.0558, 0.7729], ["O", 0.3506, 0.8521, 0.5032]]}, "definitions": "The barrier for holes is the channel's valence edge less the insulator's, and that for electrons is the insulator's conduction edge less the channel's. By our own rule, the glass's valence edge passes over one filled level for every 20 anions, which in oxides usually puts it 0.2 to 0.7 eV under the highest, and with nitrogen can put it further. Its conduction edge passes over up to as many empty levels that are spread over fewer than ten atoms.", "run_times": ["r²SCAN and HSE06 on the channel's crystal in our DFT code (8 atoms): 118 s on 16 vCPUs (AMD EPYC).", "melt, quench and vibrations of the glass with PET-MAD, 6 runs (108 atoms): 1,388 to 2,891 s each on 4 vCPUs (AMD EPYC, Intel Xeon).", "r²SCAN relaxation of the glass in our DFT code, 6 runs (108 atoms): 123 to 564 s each on 16 vCPUs (AMD EPYC).", "levels of the glass in our DFT code, once with HSE06 and twice with dielectric-dependent PBE0, 6 runs (108 atoms): 455 to 733 s each on 16 vCPUs (AMD EPYC, Intel Xeon).", "melt and quench of the insulator on the channel with PET-MAD, 10 runs (254 atoms): 602 to 1,450 s each on 16 vCPUs (AMD EPYC, Intel Xeon).", "r²SCAN relaxation of the stack in our DFT code, 10 runs (254 atoms): 423 to 854 s each on 16 vCPUs (AMD EPYC, Intel Xeon)."]}